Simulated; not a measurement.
{"formula": "Ti4PdZn", "space_group": "P4/mmm", "property": "electron–phonon coupling and superconductivity", "method": {"name": "Harmonic phonons and their coupling to the electrons by linear response in r²SCAN, without spin–orbit coupling, and then the isotropic Eliashberg equations, with an assumed μ* of 0.13, the conventional value (arXiv:cond-mat/9604124), which we take at the phonons' root mean square energy", "program": "dft", "known_error": "In our tests on 39 superconductors it gave 0.3 to 5.5 times the measured transition temperature, and typically 1.3 times, on 20 its λ was typically 1.5 times the value inferred from experiment, and a few metals that hardly superconduct, or don't, got transitions of up to 12 K."}, "notes": ["The mesh of phonons stands for a supercell 12 Å wide. The electrons' smearing of 0.4 eV, with which the phonons were calculated, can hide a weak charge-density wave. For the sums over the Fermi surface, the phonons and their coupling were interpolated onto a much denser mesh.", "Our own script gets the gap at 0 K, which is Δ and not 2Δ, from the isotropic transition by Mitrović's fit, the coherence length from that gap, and the penetration depth from λ and the plasma energy, as means over directions for a crystal without defects."], "caution": "Some of these results are doubtful; see the notes after them.", "structure": {"cell": {"a": 3.068, "c": 10.188}, "sites": [["Ti", "2g", 0, 0, 0.3365], ["Ti", "2h", 0.5, 0.5, 0.1643], ["Pd", "1a", 0, 0, 0], ["Zn", "1d", 0.5, 0.5, 0.5]], "relaxed_in": "r²SCAN", "starting_structure": "a calculated one, made by putting other elements into a structure from the Materials Project or the Crystallography Open Database and relaxing it with the learned potential PET-OMat"}, "values": {"electron_phonon_coupling_lambda": 0.41, "lambda_by_the_element_that_moves": {"Ti": 0.22, "Pd": 0.11, "Zn": 0.08}, "three_lowest_branches_share_of_lambda_percent": 34, "most_strongly_coupled_share_of_the_zone_that_gives_half_of_lambda_percent": 46, "superconducting_temperature_K": 0.37, "superconducting_temperature_at_other_mu_star_K": {"0.10": 0.83, "0.16": 0.13}, "superconducting_temperature_anisotropic_K": 0.43, "superconducting_temperature_by_mcmillans_formula_K": 0.44, "superconducting_temperature_by_allen_and_dynes_formula_K": 0.45, "superconducting_gap_meV": 0.056, "london_penetration_depth_nm": 65, "coherence_length_nm": 880, "sommerfeld_coefficient_with_phonon_enhancement_mJ_per_K2_per_mol_of_formula_units": 14, "states_of_both_spins_at_fermi_level_per_eV_per_atom": 0.72, "plasma_energy_eV": 3.6, "root_mean_square_fermi_speed_1e6_m_per_s": 0.33, "coupling_weighted_logarithmic_mean_phonon_energy_meV": 17, "coupling_weighted_root_mean_square_phonon_energy_meV": 22, "lambda_times_mean_square_phonon_energy_meV2": 190, "phonon_energy_below_which_half_of_lambda_lies_meV": 17, "highest_phonon_energy_meV": 39}, "ground_state": {"method": "r²SCAN", "program": "dft", "energy_above_hull_meV_per_atom": 0, "magnetic_order": "none"}, "notes_on_the_results": {"notes": ["The anisotropic transition temperature is from equations that let the gap vary over the Fermi surface, and follow the density of states away from the Fermi level. At a quarter of that temperature, the middle 90% of the states at the Fermi level have gaps of 0.046 to 0.076 meV, a spread of 47% of their mean. With a transition under 1 K, that spread is unsure, and isn't among the values.", "With an eighth of the points on the mesh for the Fermi surface, λ comes out within 1%, and the transition within 0.1 K. The full mesh's density of states is within 3% of the converged one. The phonons' own mesh wasn't refined. At q = (0, 0, 0.5), q = (0.5, 0, 0.5) and q = (0.5, 0.5, 0.5) in the reciprocal axes of the cell that is given, where a distortion would double the primitive cell, the phonons are merely interpolated, so an instability there could be missed."]}, "run_times": {"this_property": ["r²SCAN single point, 2 runs (6 atoms): 9 s (128 k-points) and 18 s (972 k-points) on 4 vCPUs (Intel Xeon).", "r²SCAN relaxation (6 atoms, 392 k-points, 2 steps): 16 s on 4 vCPUs (Intel Xeon).", "r²SCAN DFPT electron–phonon coupling with its ground state, Boltzmann resistivity and Eliashberg equations (6 atoms, 432 k-points, 16-point q-mesh, 8,192-point fine k- and q-mesh): 18 min on 60 vCPUs (Intel Xeon).", "Together these used 18 vCPU-hours."]}}